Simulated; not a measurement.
{"formula": "Sc4FeRu3", "space_group": "I4/mmm", "property": "electric field gradients and quadrupole couplings", "method": {"name": "r²SCAN", "program": "dft", "known_error": "In our tests on 74 crystals, none a known magnet or with a U, 83 quadrupole couplings lay typically 10% from the measured ones, but small ones can be far off, and in four salts with nearly degenerate d orbitals Fe's Mössbauer splittings were mostly 1.6 to 3 times too large."}, "notes": ["The gradients are for atoms at rest. Vzz is the tensor's principal value of largest size. A coupling is the size of eQVzz/h, for the isotope's tabulated quadrupole moment Q (Stone, IAEA, INDC(NDS)-0833, 2021). A site's number counts its element's sites in the structure's order.", "The remaining notes are on the crystal's structure and ground state.", "r²SCAN puts the magnetic metals Cr, Fe and Co too low in energy beside many of their compounds, so one that has been made can seem unstable, most of all where that element is among its competing phases.", "r²SCAN can give a metal moments that are too large, or that the real one lacks, and can choose the wrong order."], "caution": "Some of these results are doubtful; see the notes after them.", "structure": {"cell": {"a": 4.537, "c": 12.851}, "sites": [["Sc", "8g", 0, 0.5, 0.1284], ["Fe", "2a", 0, 0, 0], ["Ru", "2b", 0, 0, 0.5], ["Ru", "4e", 0, 0, 0.2473]], "relaxed_in": "r²SCAN", "starting_structure": "a calculated one from the Alexandria database"}, "values": {"sites": {"Sc": {"Vzz_1e21_V_per_m2": -0.71, "asymmetry": 0.8, "isotope": "45Sc", "quadrupole_coupling_size_MHz": 3.8, "highest_NQR_line_MHz": 0.759}, "Fe": {"Vzz_1e21_V_per_m2": -7.79, "asymmetry": 0.04}, "Ru1": {"Vzz_1e21_V_per_m2": -1.78, "asymmetry": 0.59, "isotope": "101Ru", "quadrupole_coupling_size_MHz": 19.8, "highest_NQR_line_MHz": 5.59}, "Ru2": {"Vzz_1e21_V_per_m2": 0.98, "asymmetry": 0.68, "isotope": "101Ru", "quadrupole_coupling_size_MHz": 10.9, "highest_NQR_line_MHz": 3.05}}}, "ground_state": {"method": "r²SCAN", "program": "dft", "energy_above_hull_meV_per_atom": 61, "magnetic_order": "antiferromagnetic"}, "notes_on_the_results": {"notes": ["At Fe, Ru1 and Ru2, a coarser mesh of k-points may change the gradient by up to a quarter, or by 0.04 × 10²¹ V/m² where it is small.", "The gradients are those of the magnetic state, whose order, uneven filling of the orbitals or slight distortion can give a site a gradient or an asymmetry that the structure's symmetry forbids. Where it makes a site's atoms differ, the largest is given. Vzz runs from −0.71 to +0.64 at Sc. An NQR line leaves out the hyperfine field of that order, which would split it.", "Where the asymmetry is near 1, Vzz's sign and axis say little.", "The remaining notes are on the crystal's structure and ground state.", "In its magnetic order, a distortion strains the crystal by up to 0.8% and shifts atoms by up to 0.02 Å, which is averaged out in the structure that is given."]}, "run_times": {"this_property": ["r²SCAN single point with electric field gradients, 2 runs (16 atoms, spin-polarised): 67 s (392 k-points) and 2.3 min (784 k-points) on 16 vCPUs (AMD EPYC)."]}}